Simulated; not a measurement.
{"material": "amorphous Ta₀.₉Si₀.₁O₁.₇₈N₀.₄₅ on GaN", "family": "amorphous insulators on GaN and silicon carbide", "design": {"channel": "GaN", "host": "Ta", "guest": "Si", "share": 0.1, "nitrogen": 0.2}, "what": "one periodic stack of amorphous Ta₀.₉Si₀.₁O₁.₇₈N₀.₄₅ and GaN(0001), with two interfaces", "formula": "Ga120Ta30H18N136O66Si3", "method": "Quenched from the melt with the learned potential PET-MAD, and partly relaxed in r²SCAN with the channel's inner planes held. The barriers use this stack's line-up, HSE06 edges for the channel, and dielectric-dependent PBE0 edges for the vibrating glass. The channel is two mirrored halves, whose backs are capped with hydrogen and face each other across a gap.", "check_against_measurements": {"summary": "Barriers for holes were compared with 18 photoemission values from three groups, mostly of simple oxides on GaN. A change of insulator within one group's values was 0.63 eV off, against 1.03 eV for predicting no change, but among the metal oxides alone it was hardly better than predicting no change. Barriers for electrons failed the same check (1.6 eV off, no better than no change), and oxynitrides, the interface's own dipole and the other properties are unchecked.", "properties": {"barrier for holes": {"bar": "missed, with an error in a change of 0.63 eV, where 0.5 was allowed and predicting no change gives 1.03", "least_change_taken_as_resolved": "0.65 eV"}}, "failed": {"barrier for electrons": "an error in a change of 1.63 eV, against a bar of 0.50 and 1.60 for predicting no change"}}, "known_limit": "Against 12 measured cases on GaN and SiC, ten of this method's conduction edges were within about 0.8 eV, as often high as low. MgO's was about 3 eV too low, and that of an oxide of Al and Ti 1.5 eV too high. So a change in the barrier for electrons between insulators was no better than predicting none.", "caveats": ["By our own rule, a cell is partly crystallised if its cations' strongest Bragg peak is over half a perfect crystal's. Glassy ones have 0.15 to 0.4 of it, and some lie between.", "The hybrid's gaps of these glasses can miss those of real films by about 2 eV either way. Silica's is 9.9 eV against a measured 8.9 (Afanas'ev and Stesmans, 2000), and MgO's barriers on GaN are 2.3 eV for holes and 0.1 for electrons, against a measured 1.2 and 2.8 (Supardan and colleagues, 2019)."], "against_photoemission": "This very pair wasn't compared. In the check's Ta₂O₅ on GaN, the insulator's conduction edge over the channel's valence edge is 0.78 eV above one group's measured value, and the barrier for holes is 0.44 eV above one group's measured value. Nitrogen moves the valence edge, and this design may miss by another amount.", "quench_ps": 13.8, "partly_crystallised": false, "strongest_bragg_peak_of_the_cations": 0.246, "barriers_ev": {"electrons": 0.88, "holes": 0.209}, "r2scan_gap_at_one_k_point_ev": 2.117, "largest_force_left_ev_angstrom": 0.136, "structure_from_learned_potential": {"lattice_angstrom": [[9.567, 5.524, 0.0], [-9.567, 5.524, 0.0], [0.0, 0.0, 46.192]], "sites_fractional": [["Ga", 0.9974, 0.4999, 0.6039], ["Ga", 0.1684, 0.8397, 0.6042], ["Ga", 0.0002, 0.0035, 0.6064], ["Ga", 0.1654, 0.3393, 0.608], ["Ga", 0.3347, 0.6698, 0.6118], ["Ga", 0.3349, 0.1692, 0.6059], ["Ga", 0.5019, 0.5061, 0.609], ["Ga", 0.6672, 0.8404, 0.6087], ["Ga", 0.4972, 0.0003, 0.6059], ["Ga", 0.665, 0.3342, 0.6064], ["Ga", 0.8411, 0.6712, 0.6079], ["Ga", 0.8341, 0.1712, 0.6063], ["N", 0.1696, 0.6693, 0.594], ["N", 0.3352, 0.0042, 0.5916], ["N", 0.1678, 0.1722, 0.5944], ["N", 0.3347, 0.5051, 0.5952], ["N", 0.4979, 0.8327, 0.5936], ["N", 0.4998, 0.3393, 0.5939], ["N", 0.672, 0.673, 0.5958], ["N", 0.8334, 0.0035, 0.5937], ["N", 0.6646, 0.167, 0.5934], ["N", 0.8296, 0.5008, 0.5927], ["N", 0.0009, 0.839, 0.5923], ["N", 0.0003, 0.3352, 0.5917], ["Ga", 0.1687, 0.6671, 0.5514], ["Ga", 0.3341, 0.0006, 0.5501], ["Ga", 0.1667, 0.1678, 0.5515], ["Ga", 0.3336, 0.5014, 0.5523], ["Ga", 0.4991, 0.8322, 0.5517], ["Ga", 0.5, 0.3348, 0.5513], ["Ga", 0.6675, 0.6678, 0.5523], ["Ga", 0.8327, 1.0, 0.5513], ["Ga", 0.6664, 0.1665, 0.551], ["Ga", 0.8325, 0.5002, 0.5507], ["Ga", 0.9996, 0.8339, 0.5506], ["Ga", 0.0003, 0.3331, 0.5504], ["N", 0.0, 0.5, 0.5373], ["N", 0.1667, 0.8333, 0.5373], ["N", 0.0, 0.0, 0.5373], ["N", 0.1667, 0.3333, 0.5373], ["N", 0.3333, 0.6667, 0.5373], ["N", 0.3333, 0.1667, 0.5373], ["N", 0.5, 0.5, 0.5373], ["N", 0.6667, 0.8333, 0.5373], ["N", 0.5, 0.0, 0.5373], ["N", 0.6667, 0.3333, 0.5373], ["N", 0.8333, 0.6667, 0.5373], ["N", 0.8333, 0.1667, 0.5373], ["Ga", 0.0, 0.5, 0.495], ["Ga", 0.1667, 0.8333, 0.495], ["Ga", 0.0, 0.0, 0.495], ["Ga", 0.1667, 0.3333, 0.495], ["Ga", 0.3333, 0.6667, 0.495], ["Ga", 0.3333, 0.1667, 0.495], ["Ga", 0.5, 0.5, 0.495], ["Ga", 0.6667, 0.8333, 0.495], ["Ga", 0.5, 0.0, 0.495], ["Ga", 0.6667, 0.3333, 0.495], ["Ga", 0.8333, 0.6667, 0.495], ["Ga", 0.8333, 0.1667, 0.495], ["N", 0.1667, 0.6667, 0.4811], ["N", 0.3333, 1.0, 0.4811], ["N", 0.1667, 0.1667, 0.4811], ["N", 0.3333, 0.5, 0.4811], ["N", 0.5, 0.8333, 0.4811], ["N", 0.5, 0.3333, 0.4811], ["N", 0.6667, 0.6667, 0.4811], ["N", 0.8333, 1.0, 0.4811], ["N", 0.6667, 0.1667, 0.4811], ["N", 0.8333, 0.5, 0.4811], ["N", 0.0, 0.8333, 0.4811], ["N", 1.0, 0.3333, 0.4811], ["Ga", 0.1667, 0.6667, 0.4387], ["Ga", 0.3333, 1.0, 0.4387], ["Ga", 0.1667, 0.1667, 0.4387], ["Ga", 0.3333, 0.5, 0.4387], ["Ga", 0.5, 0.8333, 0.4387], ["Ga", 0.5, 0.3333, 0.4387], ["Ga", 0.6667, 0.6667, 0.4387], ["Ga", 0.8333, 1.0, 0.4387], ["Ga", 0.6667, 0.1667, 0.4387], ["Ga", 0.8333, 0.5, 0.4387], ["Ga", 0.0, 0.8333, 0.4387], ["Ga", 1.0, 0.3333, 0.4387], ["N", 0.0, 0.5, 0.4249], ["N", 0.1667, 0.8333, 0.4249], ["N", 0.0, 0.0, 0.4249], ["N", 0.1667, 0.3333, 0.4249], ["N", 0.3333, 0.6667, 0.4249], ["N", 0.3333, 0.1667, 0.4249], ["N", 0.5, 0.5, 0.4249], ["N", 0.6667, 0.8333, 0.4249], ["N", 0.5, 0.0, 0.4249], ["N", 0.6667, 0.3333, 0.4249], ["N", 0.8333, 0.6667, 0.4249], ["N", 0.8333, 0.1667, 0.4249], ["Ga", 0.0, 0.5, 0.3825], ["Ga", 0.1667, 0.8333, 0.3825], ["Ga", 0.0, 0.0, 0.3825], ["Ga", 0.1667, 0.3333, 0.3825], ["Ga", 0.3333, 0.6667, 0.3825], ["Ga", 0.3333, 0.1667, 0.3825], ["Ga", 0.5, 0.5, 0.3825], ["Ga", 0.6667, 0.8333, 0.3825], ["Ga", 0.5, 0.0, 0.3825], ["Ga", 0.6667, 0.3333, 0.3825], ["Ga", 0.8333, 0.6667, 0.3825], ["Ga", 0.8333, 0.1667, 0.3825], ["N", 0.1667, 0.6667, 0.3686], ["N", 0.3333, 1.0, 0.3686], ["N", 0.1667, 0.1667, 0.3686], ["N", 0.3333, 0.5, 0.3686], ["N", 0.5, 0.8333, 0.3686], ["N", 0.5, 0.3333, 0.3686], ["N", 0.6667, 0.6667, 0.3686], ["N", 0.8333, 1.0, 0.3686], ["N", 0.6667, 0.1667, 0.3686], ["N", 0.8333, 0.5, 0.3686], ["N", 0.0, 0.8333, 0.3686], ["N", 1.0, 0.3333, 0.3686], ["H", 0.3333, 1.0, 0.3466], ["H", 0.1667, 0.1667, 0.3466], ["H", 0.3333, 0.5, 0.3466], ["H", 0.5, 0.8333, 0.3466], ["H", 0.6667, 0.6667, 0.3466], ["H", 0.6667, 0.1667, 0.3466], ["H", 0.8333, 0.5, 0.3466], ["H", 0.0, 0.8333, 0.3466], ["H", 1.0, 0.3333, 0.3466], ["Ga", 0.9934, 0.5002, 0.0024], ["Ga", 0.1603, 0.8323, 0.9995], ["Ga", 0.9896, 0.9938, 0.9986], ["Ga", 0.1617, 0.3364, 0.9993], ["Ga", 0.3272, 0.6623, 0.0011], ["Ga", 0.3238, 0.1665, 0.9997], ["Ga", 0.4965, 0.4944, 0.9967], ["Ga", 0.6629, 0.8283, 0.0024], ["Ga", 0.4991, 0.9995, 0.9992], ["Ga", 0.6626, 0.3307, 0.0024], ["Ga", 0.8314, 0.6658, 0.0023], ["Ga", 0.8363, 0.1637, 0.9988], ["N", 0.1639, 0.6683, 0.0139], ["N", 0.3309, 0.0006, 0.0119], ["N", 0.1568, 0.1655, 0.0134], ["N", 0.3339, 0.4996, 0.0135], ["N", 0.4946, 0.8313, 0.0142], ["N", 0.4928, 0.3287, 0.0139], ["N", 0.6602, 0.6593, 0.0137], ["N", 0.8272, 0.9955, 0.0146], ["N", 0.6673, 0.1634, 0.0128], ["N", 0.8276, 0.4971, 0.0157], ["N", 0.998, 0.834, 0.0149], ["N", 0.996, 0.3341, 0.0143], ["Ga", 0.1668, 0.6675, 0.0564], ["Ga", 0.3332, 0.0004, 0.0554], ["Ga", 0.1649, 0.1665, 0.0556], ["Ga", 0.3341, 0.4996, 0.0557], ["Ga", 0.4992, 0.8333, 0.0563], ["Ga", 0.4984, 0.3332, 0.056], ["Ga", 0.665, 0.6646, 0.0561], ["Ga", 0.8335, 0.9999, 0.0564], ["Ga", 0.6674, 0.1657, 0.0557], ["Ga", 0.8328, 0.4997, 0.0572], ["Ga", 0.0002, 0.8343, 0.0565], ["Ga", 0.9997, 0.3329, 0.0562], ["N", 0.0, 0.5, 0.0701], ["N", 0.1667, 0.8333, 0.0701], ["N", 0.0, 0.0, 0.0701], ["N", 0.1667, 0.3333, 0.0701], ["N", 0.3333, 0.6667, 0.0701], ["N", 0.3333, 0.1667, 0.0701], ["N", 0.5, 0.5, 0.0701], ["N", 0.6667, 0.8333, 0.0701], ["N", 0.5, 0.0, 0.0701], ["N", 0.6667, 0.3333, 0.0701], ["N", 0.8333, 0.6667, 0.0701], ["N", 0.8333, 0.1667, 0.0701], ["Ga", 0.0, 0.5, 0.1124], ["Ga", 0.1667, 0.8333, 0.1124], ["Ga", 0.0, 0.0, 0.1124], ["Ga", 0.1667, 0.3333, 0.1124], ["Ga", 0.3333, 0.6667, 0.1124], ["Ga", 0.3333, 0.1667, 0.1124], ["Ga", 0.5, 0.5, 0.1124], ["Ga", 0.6667, 0.8333, 0.1124], ["Ga", 0.5, 0.0, 0.1124], ["Ga", 0.6667, 0.3333, 0.1124], ["Ga", 0.8333, 0.6667, 0.1124], ["Ga", 0.8333, 0.1667, 0.1124], ["N", 0.1667, 0.6667, 0.1263], ["N", 0.3333, 1.0, 0.1263], ["N", 0.1667, 0.1667, 0.1263], ["N", 0.3333, 0.5, 0.1263], ["N", 0.5, 0.8333, 0.1263], ["N", 0.5, 0.3333, 0.1263], ["N", 0.6667, 0.6667, 0.1263], ["N", 0.8333, 1.0, 0.1263], ["N", 0.6667, 0.1667, 0.1263], ["N", 0.8333, 0.5, 0.1263], ["N", 0.0, 0.8333, 0.1263], ["N", 1.0, 0.3333, 0.1263], ["Ga", 0.1667, 0.6667, 0.1687], ["Ga", 0.3333, 1.0, 0.1687], ["Ga", 0.1667, 0.1667, 0.1687], ["Ga", 0.3333, 0.5, 0.1687], ["Ga", 0.5, 0.8333, 0.1687], ["Ga", 0.5, 0.3333, 0.1687], ["Ga", 0.6667, 0.6667, 0.1687], ["Ga", 0.8333, 1.0, 0.1687], ["Ga", 0.6667, 0.1667, 0.1687], ["Ga", 0.8333, 0.5, 0.1687], ["Ga", 0.0, 0.8333, 0.1687], ["Ga", 1.0, 0.3333, 0.1687], ["N", 0.0, 0.5, 0.1825], ["N", 0.1667, 0.8333, 0.1825], ["N", 0.0, 0.0, 0.1825], ["N", 0.1667, 0.3333, 0.1825], ["N", 0.3333, 0.6667, 0.1825], ["N", 0.3333, 0.1667, 0.1825], ["N", 0.5, 0.5, 0.1825], ["N", 0.6667, 0.8333, 0.1825], ["N", 0.5, 0.0, 0.1825], ["N", 0.6667, 0.3333, 0.1825], ["N", 0.8333, 0.6667, 0.1825], ["N", 0.8333, 0.1667, 0.1825], ["Ga", 0.0, 0.5, 0.2249], ["Ga", 0.1667, 0.8333, 0.2249], ["Ga", 0.0, 0.0, 0.2249], ["Ga", 0.1667, 0.3333, 0.2249], ["Ga", 0.3333, 0.6667, 0.2249], ["Ga", 0.3333, 0.1667, 0.2249], ["Ga", 0.5, 0.5, 0.2249], ["Ga", 0.6667, 0.8333, 0.2249], ["Ga", 0.5, 0.0, 0.2249], ["Ga", 0.6667, 0.3333, 0.2249], ["Ga", 0.8333, 0.6667, 0.2249], ["Ga", 0.8333, 0.1667, 0.2249], ["N", 0.1667, 0.6667, 0.2388], ["N", 0.3333, 1.0, 0.2388], ["N", 0.1667, 0.1667, 0.2388], ["N", 0.3333, 0.5, 0.2388], ["N", 0.5, 0.8333, 0.2388], ["N", 0.5, 0.3333, 0.2388], ["N", 0.6667, 0.6667, 0.2388], ["N", 0.8333, 1.0, 0.2388], ["N", 0.6667, 0.1667, 0.2388], ["N", 0.8333, 0.5, 0.2388], ["N", 0.0, 0.8333, 0.2388], ["N", 1.0, 0.3333, 0.2388], ["H", 0.3333, 1.0, 0.2608], ["H", 0.1667, 0.1667, 0.2608], ["H", 0.3333, 0.5, 0.2608], ["H", 0.5, 0.8333, 0.2608], ["H", 0.6667, 0.6667, 0.2608], ["H", 0.6667, 0.1667, 0.2608], ["H", 0.8333, 0.5, 0.2608], ["H", 0.0, 0.8333, 0.2608], ["H", 1.0, 0.3333, 0.2608], ["O", 0.0973, 0.0317, 0.8618], ["O", 0.0497, 0.6378, 0.8089], ["O", 0.6554, 0.8757, 0.6477], ["Ta", 0.9854, 0.8317, 0.8657], ["Si", 0.4209, 0.1695, 0.8949], ["Ta", 0.0943, 0.1884, 0.8453], ["O", 0.4782, 0.3006, 0.7667], ["N", 0.503, 0.121, 0.6952], ["Ta", 0.3157, 0.5361, 0.7526], ["O", 0.6456, 0.3194, 0.6462], ["N", 0.7501, 0.5197, 0.803], ["O", 0.2789, 0.1637, 0.9594], ["Ta", 0.0175, 0.0344, 0.6852], ["Ta", 0.1138, 0.2394, 0.7696], ["N", 0.37, 0.9911, 0.7496], ["O", 0.7774, 0.5221, 0.9147], ["O", 0.9997, 0.1924, 0.6938], ["Ta", 0.6001, 0.1463, 0.8406], ["O", 0.4441, 0.1341, 0.8616], ["N", 0.8018, 0.0286, 0.9098], ["O", 0.1116, 0.5386, 0.6878], ["O", 0.0235, 0.1611, 0.8077], ["O", 0.178, 0.8491, 0.6443], ["N", 0.6722, 0.2065, 0.7472], ["Ta", 0.8198, 0.197, 0.8876], ["O", 0.8931, 0.8758, 0.7048], ["N", 0.9988, 0.8203, 0.9091], ["Ta", 0.9528, 0.6535, 0.9326], ["Ta", 0.0484, 0.675, 0.6659], ["Ta", 0.6501, 0.3223, 0.6851], ["O", 0.3781, 0.5519, 0.7079], ["O", 0.4749, 0.976, 0.6468], ["O", 0.4665, 0.6528, 0.7755], ["O", 0.7197, 0.7925, 0.7926], ["N", 0.1764, 0.3817, 0.9592], ["O", 0.9239, 0.3354, 0.917], ["Ta", 0.4948, 0.8155, 0.9436], ["Ta", 0.3515, 0.0945, 0.7795], ["Ta", 0.3087, 0.6826, 0.6946], ["N", 0.249, 0.372, 0.8455], ["O", 0.2545, 0.6496, 0.7386], ["O", 0.8842, 0.162, 0.9608], ["Ta", 0.2168, 0.7729, 0.8247], ["O", 0.1833, 0.4274, 0.7831], ["Si", 0.9277, 0.0771, 0.9381], ["N", 0.3652, 0.7, 0.6535], ["O", 0.2877, 0.6696, 0.849], ["O", 0.4708, 0.3406, 0.6976], ["O", 0.1537, 0.8178, 0.8582], ["O", 0.8227, 0.3368, 0.692], ["N", 0.4988, 0.8659, 0.6992], ["O", 0.5051, 0.9755, 0.9587], ["O", 0.2847, 0.0384, 0.909], ["O", 0.0251, 0.4698, 0.8499], ["O", 0.7413, 0.4948, 0.7422], ["O", 0.3904, 0.816, 0.8033], ["Ta", 0.6707, 0.8832, 0.8786], ["O", 0.7113, 0.5275, 0.6873], ["O", 0.9914, 0.0021, 0.6466], ["O", 0.8152, 0.3233, 0.7943], ["O", 0.5868, 0.8072, 0.8397], ["O", 0.3432, 0.1375, 0.6447], ["O", 0.5286, 0.1761, 0.8035], ["O", 0.9607, 0.8332, 0.8218], ["Ta", 0.5659, 0.8326, 0.7998], ["O", 0.6411, 0.6664, 0.7165], ["Ta", 0.2984, 0.3244, 0.937], ["Ta", 0.5218, 0.5193, 0.6887], ["O", 0.9689, 0.6771, 0.7013], ["O", 0.0007, 0.5273, 0.9625], ["O", 0.9072, 0.6833, 0.6452], ["O", 0.6327, 0.8038, 0.9625], ["Ta", 0.0927, 0.4653, 0.9345], ["Ta", 0.8165, 0.6768, 0.72], ["O", 0.1372, 0.8429, 0.959], ["O", 0.0972, 0.6235, 0.9145], ["O", 0.6535, 0.3333, 0.963], ["N", 0.7505, 0.3098, 0.8552], ["Ta", 0.7653, 0.1503, 0.774], ["N", 0.4779, 0.4489, 0.9556], ["N", 0.966, 0.9693, 0.9583], ["O", 0.1886, 0.0445, 0.6929], ["O", 0.1953, 0.1228, 0.7731], ["O", 0.9924, 0.5007, 0.6439], ["O", 0.5068, 0.5251, 0.649], ["O", 0.1391, 0.3545, 0.647], ["O", 0.849, 0.6599, 0.9635], ["Ta", 0.5254, 0.0171, 0.7288], ["O", 0.9062, 0.757, 0.7567], ["O", 0.5725, 0.219, 0.9114], ["N", 0.6463, 0.0394, 0.8678], ["O", 0.5157, 0.7786, 0.9039], ["O", 0.8532, 0.2108, 0.6451], ["Ta", 0.8365, 0.7199, 0.7945], ["O", 0.9295, 0.171, 0.7553], ["Ta", 0.1221, 0.9765, 0.9348], ["Ta", 0.3278, 0.0132, 0.6728], ["Ta", 0.6676, 0.3649, 0.772], ["O", 0.2376, 0.3388, 0.7391], ["O", 0.3282, 0.6758, 0.9594], ["Ta", 0.9893, 0.3369, 0.6699], ["O", 0.2258, 0.468, 0.9044], ["O", 0.8822, 0.6196, 0.8576], ["O", 0.2585, 0.9514, 0.8076], ["O", 0.8081, 0.8321, 0.8703], ["O", 0.6743, 0.0462, 0.8103], ["O", 0.0904, 0.1505, 0.9214], ["O", 0.6247, 0.9556, 0.7603], ["Si", 0.5161, 0.8629, 0.6616], ["Ta", 0.193, 0.488, 0.8637], ["N", 0.4157, 0.3175, 0.905], ["Ta", 0.8742, 0.4859, 0.8328], ["Ta", 0.6005, 0.3902, 0.9307], ["N", 0.9737, 0.2251, 0.8668], ["O", 0.234, 0.8137, 0.6906]]}, "structure_after_r2scan": {"lattice_angstrom": [[9.567, 5.524, 0.0], [-9.567, 5.524, 0.0], [0.0, 0.0, 46.192]], "sites_fractional": [["Ga", 0.9992, 0.4992, 0.6042], ["Ga", 0.1701, 0.839, 0.6046], ["Ga", 0.0018, 0.0029, 0.6065], ["Ga", 0.1674, 0.3386, 0.608], ["Ga", 0.3369, 0.6691, 0.612], ["Ga", 0.3362, 0.1676, 0.6066], ["Ga", 0.5035, 0.5051, 0.6091], ["Ga", 0.6689, 0.8396, 0.6085], ["Ga", 0.499, 0.9994, 0.6062], ["Ga", 0.6665, 0.3333, 0.6068], ["Ga", 0.8429, 0.6705, 0.6081], ["Ga", 0.836, 0.1708, 0.6066], ["N", 0.1711, 0.6689, 0.594], ["N", 0.337, 0.0034, 0.5918], ["N", 0.1699, 0.1714, 0.5944], ["N", 0.3368, 0.5048, 0.5951], ["N", 0.4996, 0.8323, 0.5936], ["N", 0.5012, 0.3378, 0.5941], ["N", 0.6737, 0.6723, 0.5958], ["N", 0.8353, 0.0033, 0.5937], ["N", 0.6663, 0.1666, 0.5936], ["N", 0.8311, 0.4998, 0.5929], ["N", 0.0028, 0.8385, 0.5924], ["N", 0.0021, 0.3348, 0.5918], ["Ga", 0.1689, 0.6671, 0.5515], ["Ga", 0.3343, 0.0006, 0.5503], ["Ga", 0.1672, 0.1678, 0.5516], ["Ga", 0.3339, 0.5015, 0.5523], ["Ga", 0.4992, 0.8322, 0.5517], ["Ga", 0.5001, 0.3345, 0.5516], ["Ga", 0.6678, 0.6677, 0.5524], ["Ga", 0.8331, 0.0001, 0.5514], ["Ga", 0.6665, 0.1665, 0.5512], ["Ga", 0.8326, 0.5001, 0.5509], ["Ga", 0.9999, 0.8338, 0.5507], ["Ga", 0.0005, 0.3331, 0.5505], ["N", 0.0, 0.5, 0.5373], ["N", 0.1667, 0.8333, 0.5373], ["N", 0.0, 0.0, 0.5373], ["N", 0.1667, 0.3333, 0.5373], ["N", 0.3333, 0.6667, 0.5373], ["N", 0.3333, 0.1667, 0.5373], ["N", 0.5, 0.5, 0.5373], ["N", 0.6667, 0.8333, 0.5373], ["N", 0.5, 0.0, 0.5373], ["N", 0.6667, 0.3333, 0.5373], ["N", 0.8333, 0.6667, 0.5373], ["N", 0.8333, 0.1667, 0.5373], ["Ga", 0.0, 0.5, 0.495], ["Ga", 0.1667, 0.8333, 0.495], ["Ga", 0.0, 0.0, 0.495], ["Ga", 0.1667, 0.3333, 0.495], ["Ga", 0.3333, 0.6667, 0.495], ["Ga", 0.3333, 0.1667, 0.495], ["Ga", 0.5, 0.5, 0.495], ["Ga", 0.6667, 0.8333, 0.495], ["Ga", 0.5, 0.0, 0.495], ["Ga", 0.6667, 0.3333, 0.495], ["Ga", 0.8333, 0.6667, 0.495], ["Ga", 0.8333, 0.1667, 0.495], ["N", 0.1667, 0.6667, 0.4811], ["N", 0.3333, 1.0, 0.4811], ["N", 0.1667, 0.1667, 0.4811], ["N", 0.3333, 0.5, 0.4811], ["N", 0.5, 0.8333, 0.4811], ["N", 0.5, 0.3333, 0.4811], ["N", 0.6667, 0.6667, 0.4811], ["N", 0.8333, 1.0, 0.4811], ["N", 0.6667, 0.1667, 0.4811], ["N", 0.8333, 0.5, 0.4811], ["N", 0.0, 0.8333, 0.4811], ["N", 1.0, 0.3333, 0.4811], ["Ga", 0.1667, 0.6667, 0.4387], ["Ga", 0.3333, 1.0, 0.4387], ["Ga", 0.1667, 0.1667, 0.4387], ["Ga", 0.3333, 0.5, 0.4387], ["Ga", 0.5, 0.8333, 0.4387], ["Ga", 0.5, 0.3333, 0.4387], ["Ga", 0.6667, 0.6667, 0.4387], ["Ga", 0.8333, 1.0, 0.4387], ["Ga", 0.6667, 0.1667, 0.4387], ["Ga", 0.8333, 0.5, 0.4387], ["Ga", 0.0, 0.8333, 0.4387], ["Ga", 1.0, 0.3333, 0.4387], ["N", 0.0, 0.5, 0.4249], ["N", 0.1667, 0.8333, 0.4249], ["N", 0.0, 0.0, 0.4249], ["N", 0.1667, 0.3333, 0.4249], ["N", 0.3333, 0.6667, 0.4249], ["N", 0.3333, 0.1667, 0.4249], ["N", 0.5, 0.5, 0.4249], ["N", 0.6667, 0.8333, 0.4249], ["N", 0.5, 0.0, 0.4249], ["N", 0.6667, 0.3333, 0.4249], ["N", 0.8333, 0.6667, 0.4249], ["N", 0.8333, 0.1667, 0.4249], ["Ga", 0.0, 0.5, 0.3825], ["Ga", 0.1667, 0.8333, 0.3825], ["Ga", 0.0, 0.0, 0.3825], ["Ga", 0.1667, 0.3333, 0.3825], ["Ga", 0.3333, 0.6667, 0.3825], ["Ga", 0.3333, 0.1667, 0.3825], ["Ga", 0.5, 0.5, 0.3825], ["Ga", 0.6667, 0.8333, 0.3825], ["Ga", 0.5, 0.0, 0.3825], ["Ga", 0.6667, 0.3333, 0.3825], ["Ga", 0.8333, 0.6667, 0.3825], ["Ga", 0.8333, 0.1667, 0.3825], ["N", 0.1667, 0.6667, 0.3686], ["N", 0.3333, 1.0, 0.3686], ["N", 0.1667, 0.1667, 0.3686], ["N", 0.3333, 0.5, 0.3686], ["N", 0.5, 0.8333, 0.3686], ["N", 0.5, 0.3333, 0.3686], ["N", 0.6667, 0.6667, 0.3686], ["N", 0.8333, 1.0, 0.3686], ["N", 0.6667, 0.1667, 0.3686], ["N", 0.8333, 0.5, 0.3686], ["N", 0.0, 0.8333, 0.3686], ["N", 1.0, 0.3333, 0.3686], ["H", 0.3333, 1.0, 0.3466], ["H", 0.1667, 0.1667, 0.3466], ["H", 0.3333, 0.5, 0.3466], ["H", 0.5, 0.8333, 0.3466], ["H", 0.6667, 0.6667, 0.3466], ["H", 0.6667, 0.1667, 0.3466], ["H", 0.8333, 0.5, 0.3466], ["H", 0.0, 0.8333, 0.3466], ["H", 1.0, 0.3333, 0.3466], ["Ga", 0.9951, 0.499, 0.002], ["Ga", 0.1626, 0.8321, 1.0], ["Ga", 0.9918, 0.9925, 0.9985], ["Ga", 0.1647, 0.3355, 0.9993], ["Ga", 0.3288, 0.6614, 0.0008], ["Ga", 0.326, 0.1656, 0.9998], ["Ga", 0.499, 0.4935, 0.9965], ["Ga", 0.6643, 0.8276, 0.0023], ["Ga", 0.5006, 0.9987, 0.9992], ["Ga", 0.6646, 0.3298, 0.0024], ["Ga", 0.8338, 0.6651, 0.0018], ["Ga", 0.839, 0.1629, 0.9985], ["N", 0.1656, 0.6673, 0.0139], ["N", 0.333, 0.0001, 0.0122], ["N", 0.1592, 0.1648, 0.0134], ["N", 0.3366, 0.4996, 0.0135], ["N", 0.4958, 0.8303, 0.0141], ["N", 0.495, 0.328, 0.0139], ["N", 0.6629, 0.6592, 0.0135], ["N", 0.829, 0.9947, 0.0144], ["N", 0.6694, 0.1623, 0.0127], ["N", 0.8299, 0.4967, 0.0155], ["N", 0.9997, 0.8327, 0.0149], ["N", 0.9982, 0.3333, 0.014], ["Ga", 0.1669, 0.6673, 0.0563], ["Ga", 0.3335, 0.0004, 0.0555], ["Ga", 0.1651, 0.1664, 0.0556], ["Ga", 0.3344, 0.4997, 0.0557], ["Ga", 0.4992, 0.8331, 0.0563], ["Ga", 0.4987, 0.3332, 0.056], ["Ga", 0.6654, 0.6646, 0.0559], ["Ga", 0.8336, 0.9998, 0.0562], ["Ga", 0.6677, 0.1656, 0.0556], ["Ga", 0.8331, 0.4999, 0.057], ["Ga", 0.0002, 0.8341, 0.0564], ["Ga", 0.9999, 0.3329, 0.0561], ["N", 0.0, 0.5, 0.0701], ["N", 0.1667, 0.8333, 0.0701], ["N", 0.0, 0.0, 0.0701], ["N", 0.1667, 0.3333, 0.0701], ["N", 0.3333, 0.6667, 0.0701], ["N", 0.3333, 0.1667, 0.0701], ["N", 0.5, 0.5, 0.0701], ["N", 0.6667, 0.8333, 0.0701], ["N", 0.5, 0.0, 0.0701], ["N", 0.6667, 0.3333, 0.0701], ["N", 0.8333, 0.6667, 0.0701], ["N", 0.8333, 0.1667, 0.0701], ["Ga", 0.0, 0.5, 0.1124], ["Ga", 0.1667, 0.8333, 0.1124], ["Ga", 0.0, 0.0, 0.1124], ["Ga", 0.1667, 0.3333, 0.1124], ["Ga", 0.3333, 0.6667, 0.1124], ["Ga", 0.3333, 0.1667, 0.1124], ["Ga", 0.5, 0.5, 0.1124], ["Ga", 0.6667, 0.8333, 0.1124], ["Ga", 0.5, 0.0, 0.1124], ["Ga", 0.6667, 0.3333, 0.1124], ["Ga", 0.8333, 0.6667, 0.1124], ["Ga", 0.8333, 0.1667, 0.1124], ["N", 0.1667, 0.6667, 0.1263], ["N", 0.3333, 1.0, 0.1263], ["N", 0.1667, 0.1667, 0.1263], ["N", 0.3333, 0.5, 0.1263], ["N", 0.5, 0.8333, 0.1263], ["N", 0.5, 0.3333, 0.1263], ["N", 0.6667, 0.6667, 0.1263], ["N", 0.8333, 1.0, 0.1263], ["N", 0.6667, 0.1667, 0.1263], ["N", 0.8333, 0.5, 0.1263], ["N", 0.0, 0.8333, 0.1263], ["N", 1.0, 0.3333, 0.1263], ["Ga", 0.1667, 0.6667, 0.1687], ["Ga", 0.3333, 1.0, 0.1687], ["Ga", 0.1667, 0.1667, 0.1687], ["Ga", 0.3333, 0.5, 0.1687], ["Ga", 0.5, 0.8333, 0.1687], ["Ga", 0.5, 0.3333, 0.1687], ["Ga", 0.6667, 0.6667, 0.1687], ["Ga", 0.8333, 1.0, 0.1687], ["Ga", 0.6667, 0.1667, 0.1687], ["Ga", 0.8333, 0.5, 0.1687], ["Ga", 0.0, 0.8333, 0.1687], ["Ga", 1.0, 0.3333, 0.1687], ["N", 0.0, 0.5, 0.1825], ["N", 0.1667, 0.8333, 0.1825], ["N", 0.0, 0.0, 0.1825], ["N", 0.1667, 0.3333, 0.1825], ["N", 0.3333, 0.6667, 0.1825], ["N", 0.3333, 0.1667, 0.1825], ["N", 0.5, 0.5, 0.1825], ["N", 0.6667, 0.8333, 0.1825], ["N", 0.5, 0.0, 0.1825], ["N", 0.6667, 0.3333, 0.1825], ["N", 0.8333, 0.6667, 0.1825], ["N", 0.8333, 0.1667, 0.1825], ["Ga", 0.0, 0.5, 0.2249], ["Ga", 0.1667, 0.8333, 0.2249], ["Ga", 0.0, 0.0, 0.2249], ["Ga", 0.1667, 0.3333, 0.2249], ["Ga", 0.3333, 0.6667, 0.2249], ["Ga", 0.3333, 0.1667, 0.2249], ["Ga", 0.5, 0.5, 0.2249], ["Ga", 0.6667, 0.8333, 0.2249], ["Ga", 0.5, 0.0, 0.2249], ["Ga", 0.6667, 0.3333, 0.2249], ["Ga", 0.8333, 0.6667, 0.2249], ["Ga", 0.8333, 0.1667, 0.2249], ["N", 0.1667, 0.6667, 0.2388], ["N", 0.3333, 1.0, 0.2388], ["N", 0.1667, 0.1667, 0.2388], ["N", 0.3333, 0.5, 0.2388], ["N", 0.5, 0.8333, 0.2388], ["N", 0.5, 0.3333, 0.2388], ["N", 0.6667, 0.6667, 0.2388], ["N", 0.8333, 1.0, 0.2388], ["N", 0.6667, 0.1667, 0.2388], ["N", 0.8333, 0.5, 0.2388], ["N", 0.0, 0.8333, 0.2388], ["N", 1.0, 0.3333, 0.2388], ["H", 0.3333, 1.0, 0.2608], ["H", 0.1667, 0.1667, 0.2608], ["H", 0.3333, 0.5, 0.2608], ["H", 0.5, 0.8333, 0.2608], ["H", 0.6667, 0.6667, 0.2608], ["H", 0.6667, 0.1667, 0.2608], ["H", 0.8333, 0.5, 0.2608], ["H", 0.0, 0.8333, 0.2608], ["H", 1.0, 0.3333, 0.2608], ["O", 0.1081, 0.0279, 0.8633], ["O", 0.0576, 0.6492, 0.8074], ["O", 0.6585, 0.874, 0.6475], ["Ta", 0.9954, 0.8274, 0.8654], ["Si", 0.4295, 0.1706, 0.8955], ["Ta", 0.1028, 0.1801, 0.8452], ["O", 0.4886, 0.2975, 0.7673], ["N", 0.5098, 0.1199, 0.6958], ["Ta", 0.3259, 0.5334, 0.753], ["O", 0.6496, 0.3159, 0.6466], ["N", 0.7628, 0.5166, 0.8021], ["O", 0.2854, 0.163, 0.9596], ["Ta", 0.023, 0.0318, 0.6852], ["Ta", 0.125, 0.2372, 0.7711], ["N", 0.3785, 0.9863, 0.7503], ["O", 0.7851, 0.5208, 0.9139], ["O", 0.0064, 0.1909, 0.6939], ["Ta", 0.6119, 0.1465, 0.8412], ["O", 0.4583, 0.1371, 0.8624], ["N", 0.816, 0.0325, 0.9089], ["O", 0.1184, 0.5355, 0.6879], ["O", 0.0232, 0.1588, 0.8085], ["O", 0.1824, 0.8479, 0.6445], ["N", 0.6835, 0.201, 0.7472], ["Ta", 0.8374, 0.2013, 0.8871], ["O", 0.8972, 0.8704, 0.704], ["N", 0.0067, 0.8175, 0.9092], ["Ta", 0.9572, 0.6493, 0.9323], ["Ta", 0.0528, 0.6725, 0.6659], ["Ta", 0.6565, 0.3216, 0.6855], ["O", 0.3821, 0.5481, 0.708], ["O", 0.4781, 0.9742, 0.6469], ["O", 0.4788, 0.6479, 0.7753], ["O", 0.7287, 0.7819, 0.7935], ["N", 0.1817, 0.3797, 0.9592], ["O", 0.9346, 0.3374, 0.9167], ["Ta", 0.4949, 0.8138, 0.9433], ["Ta", 0.3655, 0.0928, 0.7806], ["Ta", 0.3127, 0.6801, 0.6955], ["N", 0.2606, 0.361, 0.8446], ["O", 0.2651, 0.6486, 0.739], ["O", 0.8885, 0.159, 0.9606], ["Ta", 0.2271, 0.7668, 0.8252], ["O", 0.1929, 0.4265, 0.7835], ["Si", 0.9366, 0.0772, 0.9381], ["N", 0.3687, 0.6984, 0.6537], ["O", 0.2902, 0.6571, 0.8489], ["O", 0.4772, 0.3388, 0.6982], ["O", 0.1635, 0.8135, 0.8586], ["O", 0.8299, 0.3368, 0.6918], ["N", 0.5027, 0.8638, 0.6989], ["O", 0.5038, 0.9721, 0.9588], ["O", 0.2938, 0.0374, 0.9093], ["O", 0.0383, 0.4633, 0.8432], ["O", 0.7474, 0.4883, 0.7412], ["O", 0.4, 0.8056, 0.8033], ["Ta", 0.6809, 0.8807, 0.8784], ["O", 0.7162, 0.5273, 0.6866], ["O", 0.9986, 0.0021, 0.6466], ["O", 0.8259, 0.3191, 0.7941], ["O", 0.5969, 0.8044, 0.8399], ["O", 0.3473, 0.1345, 0.6453], ["O", 0.5459, 0.1769, 0.8037], ["O", 0.9735, 0.8406, 0.8222], ["Ta", 0.5776, 0.8292, 0.7998], ["O", 0.6454, 0.6619, 0.717], ["Ta", 0.3039, 0.3231, 0.9368], ["Ta", 0.5265, 0.5161, 0.6888], ["O", 0.9722, 0.6693, 0.7014], ["O", 0.0061, 0.5245, 0.9622], ["O", 0.9121, 0.6811, 0.6451], ["O", 0.6325, 0.8037, 0.9624], ["Ta", 0.1052, 0.4688, 0.9342], ["Ta", 0.822, 0.6746, 0.72], ["O", 0.1451, 0.844, 0.9595], ["O", 0.1065, 0.6252, 0.9146], ["O", 0.6639, 0.3364, 0.9631], ["N", 0.7656, 0.3089, 0.8556], ["Ta", 0.7783, 0.1455, 0.774], ["N", 0.4837, 0.4484, 0.9556], ["N", 0.973, 0.9682, 0.9582], ["O", 0.194, 0.0423, 0.6933], ["O", 0.2085, 0.1228, 0.7767], ["O", 0.9977, 0.4986, 0.644], ["O", 0.5092, 0.5204, 0.6489], ["O", 0.1438, 0.3534, 0.647], ["O", 0.8534, 0.6586, 0.963], ["Ta", 0.5335, 0.0148, 0.7292], ["O", 0.9146, 0.754, 0.7563], ["O", 0.5792, 0.2193, 0.9124], ["N", 0.6648, 0.0409, 0.867], ["O", 0.5252, 0.7826, 0.9039], ["O", 0.8583, 0.2083, 0.6453], ["Ta", 0.8532, 0.7188, 0.7948], ["O", 0.9433, 0.1673, 0.7551], ["Ta", 0.1302, 0.9739, 0.9346], ["Ta", 0.3336, 0.0112, 0.6735], ["Ta", 0.6784, 0.3608, 0.7715], ["O", 0.251, 0.335, 0.7407], ["O", 0.3285, 0.6707, 0.959], ["Ta", 0.9945, 0.3336, 0.6702], ["O", 0.2322, 0.4639, 0.9039], ["O", 0.8942, 0.6164, 0.8568], ["O", 0.2836, 0.9529, 0.8095], ["O", 0.8179, 0.829, 0.8708], ["O", 0.6844, 0.0408, 0.8099], ["O", 0.0999, 0.1488, 0.9217], ["O", 0.6366, 0.9518, 0.76], ["Si", 0.5189, 0.8599, 0.6616], ["Ta", 0.1956, 0.4705, 0.8625], ["N", 0.4229, 0.3178, 0.9051], ["Ta", 0.8855, 0.4826, 0.8316], ["Ta", 0.6086, 0.392, 0.9311], ["N", 0.0044, 0.2437, 0.8679], ["O", 0.2364, 0.8101, 0.6909]]}, "definitions": "The barrier for holes is the channel's valence edge less the insulator's, and that for electrons is the insulator's conduction edge less the channel's. By our own rule, the glass's valence edge passes over one filled level for every 20 anions, which in oxides usually puts it 0.2 to 0.7 eV under the highest, and with nitrogen can put it further. Its conduction edge passes over up to as many empty levels that are spread over fewer than ten atoms.", "run_times": ["r²SCAN and HSE06 on the channel's crystal (4 atoms): 11 s on 16 vCPUs (Intel Xeon).", "melt, quench and vibrations of the glass with PET-MAD, 6 runs (100 atoms): 990 to 1,736 s each on 4 vCPUs (AMD EPYC, Intel Xeon).", "r²SCAN relaxation of the glass in the DFT code, 6 runs (100 atoms): 246 to 789 s each on 16 vCPUs (Intel Xeon).", "levels of the glass in the DFT code, once with HSE06 and twice with dielectric-dependent PBE0, 6 runs (100 atoms): 361 to 984 s each on 16 vCPUs (Intel Xeon).", "melt and quench of the insulator on the channel with PET-MAD, 10 runs (283 atoms): 893 to 1,478 s each on 16 vCPUs (AMD EPYC, Intel Xeon).", "r²SCAN relaxation of the stack in the DFT code, 10 runs (373 atoms): 427 to 1,465 s each on 16 vCPUs (Intel Xeon)."]}